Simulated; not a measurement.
{"formula": "Sr3Mg2Bi4", "space_group": "C2/m", "property": "relaxed structure and formation energy", "method": {"name": "r²SCAN+rVV10", "program": "dft"}, "notes": ["A learned potential took the relaxation's first steps, and DFT finished it. No distortion of lower symmetry was looked for, except any that an order of spins or orbitals brings, so the crystal may be unstable against one.", "The values with spin–orbit coupling rest on a further run, with no atom moved. All the others leave it out.", "The hull is built from a list of measured and predicted phases of these elements, in the same method. Most of those were relaxed by a learned potential and then loosely by DFT, which in a few left the potential's cell as it was.", "Without spin–orbit coupling, which lowers free atoms of Tl, Pb, Bi and Po, the cohesive energy is too high.", "The states at the Fermi level are averaged over about 0.1 eV.", "A label such as Sr1 counts that element's sites, in the structure's order.", "The formation energy is relative to fcc Sr (ferromagnetic in r²SCAN+rVV10, unlike the real metal; the moments lower that metal by about 8 meV per Sr atom), hcp Mg and rhombohedral Bi."], "values": {"formation_energy_eV_per_atom": -0.774, "energy_above_hull_meV_per_atom": 98, "cohesive_energy_eV_per_atom": 2.96, "band_gap_eV": 0.0, "states_at_fermi_level_per_eV_per_atom": 0.59, "unenhanced_sommerfeld_coefficient_mJ_per_K2_per_mol_of_atoms": 1.39, "density_g_per_cm3": 6.39, "volume_Å3_per_atom": 33.15, "magnetic_order": "none", "formation_energy_with_spin_orbit_eV_per_atom": -0.777, "band_gap_with_spin_orbit_eV": 0.0, "states_at_fermi_level_with_spin_orbit_per_eV_per_atom": 0.65, "dimensions_of_bonding": 3, "is_polar": false, "nearest_neighbours_Å": {"Mg–Bi": 2.91, "Sr–Bi": 3.41}, "neighbours": {"Sr1": "6 Bi (4 at 3.43 and 2 at 3.60 Å)", "Sr2": "7 Bi at 3.41 to 3.69 Å, 2 Mg at 3.86 Å and 1 Sr at 3.93 Å", "Mg": "4 Bi (2 at 2.91, 1 at 2.92 and 1 at 3.00 Å), 2 Mg at 3.38 Å and 2 Sr at 3.86 Å", "Bi1": "3 Mg (2 at 2.91 and 1 at 3.00 Å) and 5 Sr (2 at 3.50, 1 at 3.60 and 2 at 3.69 Å)", "Bi2": "1 Mg at 2.92 Å and 5 Sr (1 at 3.41 and 4 at 3.43 Å)"}, "shortest_distances_of_other_pairs_Å": {"Bi–Bi": 3.58}, "lowest_mixture_of_other_formulas": [{"formula": "SrMg2Bi2", "space_group": "P-3m1", "share_of_atoms": 0.556, "formation_energy_eV_per_atom": -0.753, "structure_is_from": "the Materials Project"}, {"formula": "Sr11Bi10", "space_group": "I4/mmm", "share_of_atoms": 0.359, "formation_energy_eV_per_atom": -1.06, "structure_is_from": "the Materials Project"}, {"formula": "Sr2Bi3", "space_group": "Pnna", "share_of_atoms": 0.086, "formation_energy_eV_per_atom": -0.855, "structure_is_from": "the Materials Project"}], "energy_above_that_mixture_meV_per_atom": 98}, "structure": {"cell": {"a": 14.62, "b": 4.584, "c": 10.176, "beta": 118.95}, "sites": [["Sr", "2a", 0, 0, 0], ["Sr", "4i", 0.379, 0, 0.2969], ["Mg", "4i", 0.3078, 0, 0.6385], ["Bi", "4i", 0.0835, 0, 0.3962], ["Bi", "4i", 0.3065, 0, 0.9242]], "relaxed_in": "r²SCAN+rVV10", "before_relaxation": {"source": "a calculated one from the Alexandria database", "space_group": "C2/m", "cell": {"a": 14.572, "b": 4.685, "c": 10.279, "beta": 118.19}, "sites": [["Sr", "2a", 0, 0, 0], ["Sr", "4i", 0.3756, 0, 0.2962], ["Mg", "4i", 0.3086, 0, 0.6388], ["Bi", "4i", 0.0812, 0, 0.3979], ["Bi", "4i", 0.3051, 0, 0.9236]]}}, "notes_on_the_results": {"notes": ["Another structure of this formula, one from Alexandria in space group C2/m too but with its atoms arranged differently, lies 73 meV per atom below the crystal. That structure has a formation energy of −0.848 eV per atom and 33.3 Å³ per atom, and is listed with 9 atoms in its primitive cell. On its own mesh of k-points, that structure's gap is zero in r²SCAN+rVV10.", "Weak moments appear on a coarse mesh of k-points, but not on the finest."], "on_the_method": {"known_error": "On compounds with a large volume per atom in our tests, it missed measured formation enthalpies by 0.06 eV per atom and volumes by 1.7% on average. Its competing phases and elements may have used any of our builds. Put on one zero, their energies agreed within 0.13 meV per atom in nine of ten, but about one magnetic run in fifty ended in another state."}}, "run_times": {"relaxation_and_ground_state": ["The learned potential PET-MAD, first guess at the structure, which DFT may not use (9 atoms): 12 s on 4 vCPUs (Intel Xeon).", "r²SCAN+rVV10 single point, 2 runs (9 atoms): 17 s (108 k-points, light settings) and 25 s (36 k-points, spin-polarised) on 4 vCPUs (Intel Xeon).", "r²SCAN+rVV10 single point, 16 runs: from 6 s (9 atoms, 108 k-points, spin-polarised, light settings) to 62 s (9 atoms, 288 k-points, spin-polarised) on 16 vCPUs, summing to 5.0 min.", "r²SCAN+rVV10 relaxation (9 atoms, 144 k-points, spin-polarised, 10 steps): 40 s on 16 vCPUs (AMD EPYC).", "r²SCAN+rVV10 single point with band energies (9 atoms, 144 k-points, bands at 232 k-points): 22 s on 16 vCPUs (Intel Xeon).", "r²SCAN+rVV10 single point with density of states (9 atoms, 81 k-points, 648-point k-mesh for the density of states): 12 s on 16 vCPUs (Intel Xeon).", "r²SCAN+rVV10+SOC single point with density of states (9 atoms, 81 k-points, 648-point k-mesh for the density of states): 65 s on 16 vCPUs (Intel Xeon).", "Together these used 2.0 vCPU-hours."]}}